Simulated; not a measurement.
{"formula": "C4H8K2N4NiO10", "space_group": "P2_1/c", "property": "spin–orbit splittings at the band edges", "method": {"name": "r²SCAN with spin–orbit coupling", "program": "dft", "known_error": "In our tests on 11 semiconductors with no atom heavier than tellurium, r²SCAN's split-off energies were typically 5% under the measured ones (in Carrier and Wei, arXiv:cond-mat/0403409), while its gaps are usually too narrow, and its spin splittings have had only one test against measurement (Sakano et al., arXiv:1205.3005)."}, "notes": ["The bands, and so the gap, were made self-consistent with spin–orbit coupling, with no atom moved.", "The crystal has an inversion, which with time reversal keeps every level twofold, so no band's spins are split.", "Coordinates of k are in the reciprocal axes of the conventional cell.", "The remaining notes are on the crystal's structure and ground state.", "In a compound of low-spin Fe, Co or Ni without moments, the gap in r²SCAN+U+rVV10 can be too wide as well as too narrow."], "values": {"r²SCAN_gap_without_the_coupling_eV": 1.95, "r²SCAN_gap_with_the_coupling_eV": 1.94, "valence_top_at": "zone-boundary point k = (0.5, 0, 0)", "conduction_bottom_at": "near k = (0.17, 0, −0.5)", "valence_spin_splitting_meV": 0, "valence_spin_splitting_coefficient_α_eV_Å": 0, "conduction_spin_splitting_meV": 0, "conduction_spin_splitting_coefficient_α_eV_Å": 0}, "structure": {"cell": {"a": 3.627, "b": 19.654, "c": 8.156, "beta": 104.91}, "sites": [["K", "4e", 0.0838, 0.2329, 0.6439], ["Ni", "2a", 0, 0, 0], ["C", "4e", 0.2347, 0.6325, 0.5653], ["C", "4e", 0.2724, 0.617, 0.3881], ["O", "4e", 0.0497, 0.5871, 0.7935], ["O", "4e", 0.1613, 0.5375, 0.1767], ["O", "4e", 0.3007, 0.6908, 0.6279], ["O", "4e", 0.3897, 0.6619, 0.3031], ["O", "4e", 0.3889, 0.1361, 0.4734], ["N", "4e", 0.1219, 0.578, 0.6334], ["N", "4e", 0.1574, 0.5549, 0.3426], ["H", "4e", 0.0789, 0.0111, 0.6699], ["H", "4e", 0.2937, 0.6029, 0.8769], ["H", "4e", 0.1978, 0.1002, 0.4384], ["H", "4e", 0.49, 0.142, 0.3712]], "relaxed_in": "r²SCAN+U+rVV10 (U = 2.4 eV on Ni)", "starting_structure": "a measured one from the Crystallography Open Database"}, "ground_state": {"method": "r²SCAN+U+rVV10", "program": "dft", "energy_above_hull_meV_per_atom": 329, "magnetic_order": "none"}, "notes_on_the_results": {"notes": ["Without the coupling, neither edge is a threefold level that lies clear of the other bands, so no split-off energy is given."]}, "run_times": {"this_property": ["r²SCAN single point, 2 runs (58 atoms): 11 s (24 k-points) and 25 s (88 k-points) on 16 vCPUs (AMD EPYC).", "r²SCAN single point with band energies, 2 runs (58 atoms, 24 k-points): 20 s (bands at 26 k-points) and 25 s (bands at 61 k-points) on 16 vCPUs (AMD EPYC).", "r²SCAN+SOC single point with band energies (58 atoms, 24 k-points, with a search for the band edges over many further k-points): 44 s on 16 vCPUs (Intel Xeon).", "Together these used 33 vCPU-minutes."]}}